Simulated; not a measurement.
{"fragment": "BHOC(CF3)(CHC(CF3)(O))", "formula": "BC5H2O2F6", "face": "Rh(111)", "about": "Part of a network of reactions for the thermal atomic layer deposition of Rh on itself. The slab was cut from the crystal at rev-vdW-DF2's lattice (a = 3.811 Å), and is 6.6 Å thick, with its lowest 50% of atoms held. In rev-vdW-DF2's tests of this slab with Cl, CO and an adatom, a finer k-mesh than the energies' moved an energy of adsorption by up to 0.01 eV (0.6%), a wider cell (where the site was the same) by 0.04 eV (2.1%), and more held layers by 0.06 eV (3.0%), where the percentages are of those energies' mean size. The clean slab has no moment in rev-vdW-DF2, but r²SCAN+rVV10 has a magnetic state that is 3 meV an atom lower, which isn't used.", "method": "Plane-wave PAW DFT. rev-vdW-DF2 made the structures and vibrations, from starts that learned potentials proposed, and r²SCAN+rVV10, optB88-vdW and RPBE are single points on those structures. optB88-vdW is close kin to rev-vdW-DF2, so their agreement shows little, and RPBE has no dispersion, so it binds large fragments too weakly. A star marks what is adsorbed. Each fragment is alone in its cell on a clean face, where a film that grows is crowded and rough. Energies are electronic, with no zero-point energy unless they say so. The slab is Rh100, with its lowest 50 atoms held, in a cell of 1.57 nm² by 25 Å, with a dipole correction. Its k-mesh is 2×2 shifted for structures and 3×3 for energies, which are extrapolated from a Gaussian smearing of 0.2 eV. Each energy had a search for lower electronic states. rev-vdW-DF2's also tested for a magnet, and the other methods have spin only where it found one. Free molecules and solids were relaxed in rev-vdW-DF2 too, in cells and meshes of their own, and each method has one cutoff for them and the slab. Atoms count as bonded within 1.22 times the sum of their covalent radii plus 0.1 Å, and hollows of different stacking aren't told apart. Wavenumbers are with the slab held still, so by the reduced mass the stretch of a bond to one of its atoms is too low, by up to about half where that atom is much the lighter.", "search": "The learned potential PET-MAD relaxed 112 starts, which were made by docking it at random sites. It then tried 96 changes to the lowest. Another learned potential relaxed 144 more starts. DFT relaxed 2 of the proposed structures.", "known_errors": ["Against 9 binding energies of H, O and small molecules on Ru, Rh and Ir, derived from measurements, the mean absolute error was 0.33 eV (29% of the mean size) in rev-vdW-DF2, 0.49 (43%) in r²SCAN+rVV10, 0.33 (29%) in optB88-vdW and 0.29 (25%) in RPBE. In rev-vdW-DF2, all of them were too strong. RPBE's error is mostly that of NH₃ and two alkanes, which it binds too weakly or not at all. In rev-vdW-DF2, 7 differences between them of over 0.2 eV (0.61 on average) were 25% off, and 100% had the right sign. So rev-vdW-DF2 missed our pass mark (0.2 eV and 25%, with differences under 50% off and 85% right in sign). Trends between faces are barely tested. No measured case had a halogen, a precursor or a large ligand, or was on Mo or a compound.", "A random 75 early fragments were searched again, about three times as hard and from another seed. In rev-vdW-DF2 that found a state over 0.1 eV lower (3% of a mean formation energy) in 6 of them, by at most 0.8 eV. The larger ones among them had had about 50 to 65 starts on PET-MAD, where later ones have 112."], "first_starts_that_became_something_else_on_PET-MAD": {"BOC(CF3)(CHC(CF3)(O))* + H*": 26, "cyclo[BC(CF3)(CHC(CF3)(O))O]* + H*": 10, "cyclo[BHOC(CF3)CHC(CF3)O]*": 4, "BHFOC(CF2)(CHC(CF3)(O))*": 2, "others": 4}, "formation_energy_eV": {"reaction": "BH3(g) + 2 H2O(g) + 5 CH4(g) + 6 HF(g) → BHOC(CF3)(CHC(CF3)(O))* + 15.5 H2(g)", "rev-vdW-DF2": 5.65, "r²SCAN+rVV10": 5.75, "optB88-vdW": 5.52, "RPBE": 9.61, "range": "4.09 eV, 62% of their mean size (0.23 eV without RPBE)", "signs": "agree"}, "in_rev-vdW-DF2": {"bonded": "B to 3 Rh; H to 1 Rh; C to 1 Rh (×3); O to 2 Rh", "bonds_to_the_slab_Å": {"B1–Rh(s)": [2.1, 2.13, 2.13], "H2–Rh(s)": [1.69], "C4–Rh(s)": [2.15], "C5–Rh(s)": [2.23], "C7–Rh(s)": [2.08], "O8–Rh(s)": [2.19, 2.23]}, "own_bonds_Å": {"B1–H2": 1.44, "B1–O3": 1.39, "O3–C4": 1.41, "C4–C5": 1.44, "C5–C7": 1.48, "C7–O8": 1.37, "C7–C9": 1.53, "C9–F10": 1.36, "C9–F11": 1.35, "C9–F12": 1.36, "C4–C13": 1.53, "C13–F14": 1.36, "C13–F15": 1.35, "C13–F16": 1.35}, "bader_charge_e": -0.59, "bader_charges_e": {"B1": 1.13, "O3": -1.26, "C4": 0.45, "C5": -0.07, "C7": 0.52, "O8": -0.93, "C9": 1.74, "F10": -0.64, "F11": -0.64, "F12": -0.61, "C13": 1.76, "F14": -0.64, "F15": -0.64, "F16": -0.61}, "work_function_eV": {"clean": 5.42, "with_it": 5.64}, "d_band_centre_of_the_bonded_atoms_when_clean_eV": -1.77, "largest_move_of_a_slab_atom_Å": 0.31, "wavenumbers_cm-1": "50 56 58 61 70 81 115 155 199 211 225 249 292 324 328 363 378 409 413 439 466 470 486 512 545 556 605 646 683 732 750 768 879 937 976 1017 1065 1076 1084 1096 1132 1161 1175 1211 1230 1389 1699 3063", "poses_and_their_eV_above_it_on_the_structures_mesh": [["B to 3 Rh; H to 1 Rh; C to 1 Rh (×3); O to 2 Rh", 0.0], ["B to 3 Rh; H to 1 Rh; C to 1 Rh (×3); O to 1 Rh", 0.13]], "structure_Å": "B1 0.00 0.00 1.42; H2 1.22 -0.65 1.81; O3 -0.71 0.38 2.55; C4 -1.90 1.11 2.33; C5 -1.87 2.54 2.18; H6 -2.73 3.07 2.60; C7 -0.69 3.41 2.00; O8 0.54 2.84 1.78; C9 -0.61 4.53 3.04; F10 -1.78 5.22 3.14; F11 0.37 5.43 2.77; F12 -0.34 4.02 4.27; C13 -2.97 0.54 3.25; F14 -3.24 -0.76 2.97; F15 -4.14 1.23 3.16; F16 -2.57 0.59 4.54; Rh(s) -1.25 -0.86 -0.02; Rh(s) 1.50 -0.81 0.15; Rh(s) 0.22 1.58 0.01; Rh(s) -2.50 1.51 0.31; Rh(s) -1.20 3.92 0.05; Rh(s) 1.53 3.86 0.07"}, "run_times": ["a search for a fragment's poses with the learned potential PET-MAD (116 atoms): 881 s on 16 vCPUs (AMD EPYC).", "relaxations with a learned potential, and not DFT (116 atoms): 17 s on one shared H100.", "rev-vdW-DF2 relaxation of a slab, 3 runs (100 to 116 atoms): 59 to 293 s each on 16 vCPUs (AMD EPYC, Intel Xeon).", "rev-vdW-DF2 single point on a slab, with a search for lower electronic states, 3 runs (100 to 116 atoms): 37 to 866 s each on 16 vCPUs (AMD EPYC).", "r²SCAN+rVV10 single point on a slab, with a search for lower electronic states, 2 runs (100 to 116 atoms): 352 to 814 s each on 16 vCPUs (AMD EPYC, Intel Xeon).", "optB88-vdW single point on a slab, with a search for lower electronic states, 2 runs (100 to 116 atoms): 75 to 189 s each on 16 vCPUs (AMD EPYC).", "RPBE single point on a slab, with a search for lower electronic states, 2 runs (100 to 116 atoms): 57 to 124 s each on 16 vCPUs (AMD EPYC, Intel Xeon).", "rev-vdW-DF2 force constants of an adsorbate by finite differences in the DFT code, 3 runs (116 atoms): 1,204 to 2,040 s each on 16 vCPUs (AMD EPYC, Intel Xeon)."]}